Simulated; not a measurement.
{"formula": "Al2S3", "space_group": "I4_1/amd", "property": "surface energy and band edges", "of": {"face": "(1 1 0)", "termination": "half a plane of Al, with Al3S6 at 1.25 Å beneath it as cut"}, "method": {"name": "r²SCAN on a slab, with HSE06 for the band edges that are marked so", "program": "dft", "known_error": "In our tests on ten faces, ionisation energies were on average 0.4 eV off in HSE06 and 0.8 in r²SCAN, and up to 1.1 and 1.7 too low (MgO), and seven faces' affinities 0.3 and 0.4 eV off on average, and up to 0.9 and 1.2; the surface energy is untested."}, "notes": ["The cut leaves half of one plane on each side, and a face that ends in a whole plane can have very different values.", "The cut breaks 10.7 Al–S (2.27 to 2.51 Å) bonds per nm², for the two new faces together.", "The slab is bare and stoichiometric. A learned potential (PET-OMat) chose its cut and starting positions, from which r²SCAN relaxed it, with its middle held. A reconstruction may have been missed.", "The remaining notes are on the crystal's structure and ground state.", "The gap in r²SCAN is typically 20 to 30% too narrow, by our tests."], "caution": "Some of these results are doubtful; see the notes after them.", "structure": {"origin_choice": 2, "cell": {"a": 7.049, "c": 29.966}, "sites": [["Al", "8c", 0, 0, 0], ["Al", "8e", 0, 0.25, 0.2047], ["Al", "16h", 0, 0.0204, 0.6683], ["S", "16h", 0, 0.0072, 0.7496], ["S", "16h", 0, 0.013, 0.078], ["S", "16h", 0, 0.0192, 0.4131]], "relaxed_in": "r²SCAN", "starting_structure": "a calculated one from the Materials Project", "slab": {"atoms": 200, "thickness_A": 24.9, "surface_cell": {"a": 9.97, "b": 15.79, "gamma": 108.4}}}, "values": {"surface_energy_J_per_m2": 0.36, "ionisation_energy_eV": 6.22, "electron_affinity_eV": 4.16, "ionisation_energy_hse06_eV": 6.62, "electron_affinity_hse06_eV": 4.03, "gap_at_face_eV": 2.07, "tensile_surface_stress_averaged_over_directions_N_per_m": 1.4, "outer_atoms_move_out_from_slab_middle_A": {"Al": -1.6}}, "ground_state": {"method": "r²SCAN", "program": "dft", "energy_above_hull_meV_per_atom": 0, "magnetic_order": "none"}, "notes_on_the_results": {"notes": ["Relaxing forms new Al–S bonds of 2.30 Å in place of severed ones.", "It moves Al atoms by up to 2.9 Å, so the values are of a face that has rearranged, and may no longer end as it was cut.", "Another cut of this face gives 0.42 J/m²."]}, "run_times": {"this_property": ["The learned potential PET-OMat, first guess at the structure, which DFT may not use (40 atoms): 12 s on 4 vCPUs (AMD EPYC).", "The learned potential PET-OMat, screening and relaxations of candidate slabs, 4 runs: from 2.4 min (at most 128 atoms, 1 face) to 11 min (at most 128 atoms, 10 faces) on 16 vCPUs (AMD EPYC), summing to 22 min.", "r²SCAN relaxation in a fixed cell, 8 runs (cell with vacuum): from 12 s (40 atoms, 9 k-points, 4 steps) to 2.2 min (200 atoms, 4 k-points, 6 steps) on 16 vCPUs (AMD EPYC), summing to 10 min.", "r²SCAN single point, 5 runs (40 atoms): from 20 s (4 k-points, cell with vacuum) to 39 s (36 k-points) on 4 vCPUs (AMD EPYC), summing to 2.4 min.", "r²SCAN single point, 14 runs: from 12 s (40 atoms, 45 k-points) to 6.9 min (200 atoms, 24 k-points, cell with vacuum) on 16 vCPUs (AMD EPYC), summing to 23 min.", "r²SCAN single point with band energies, 4 runs (cell with vacuum): from 29 s (80 atoms, 9 k-points, bands at 10 k-points) to 5.3 min (200 atoms, 6 k-points, bands at 14 k-points) on 16 vCPUs (AMD EPYC), summing to 16 min.", "r²SCAN single point with band energies, 2 runs (40 atoms, bands at 1 k-point): 15 s (9 k-points) and 20 s (25 k-points) on 4 vCPUs (AMD EPYC).", "HSE06 single point with band energies (40 atoms, 25 k-points, bands at 1 k-point): 26 s on 32 vCPUs (AMD EPYC).", "HSE06 single point, 4 runs (cell with vacuum): from 25 s (40 atoms, 4 k-points) to 2.8 min (120 atoms, 2 k-points) on 16 vCPUs (AMD EPYC), summing to 8.3 min.", "Together these used 22 vCPU-hours.", "These runs were for 5 cuts of its faces together."]}}